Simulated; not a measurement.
{"formula": "CoMn2O6", "space_group": "P-31m", "property": "magnetocrystalline anisotropy and orbital moments", "method": {"name": "r²SCAN with spin–orbit coupling, by second variation with a local stand-in for r²SCAN's exchange–correlation kernel in the spins' response", "program": "dft", "known_error": "Our tests hardly cover such a crystal, and so don't give its error."}, "notes": ["Orbital moments are means over a site's atoms, within atomic spheres, in second variation, and positive where parallel to the atom's spin.", "The anisotropy field is 2K/M, the magnetic hardness is √(K/μ₀M²), and the bound on the energy product is for a coercivity as large as that field.", "The finest k-mesh has 1,200 points, with 62 empty bands and a smearing of 0.05 eV.", "The anisotropy is for 0 K, and includes the dipolar energy. We haven't tested the orbital moments against measurements.", "The remaining notes are on the crystal's structure and ground state.", "In our tests on oxides, the gap in r²SCAN with a U missed measured ones by 0.5 eV on average, and was about as often too wide as too narrow.", "r²SCAN+U+rVV10 can choose the wrong magnetic order, or give one to a crystal that really has none."], "caution": "Some of these results are doubtful; see the notes after them.", "structure": {"cell": {"a": 4.924, "c": 4.412}, "sites": [["Co", "1a", 0, 0, 0], ["Mn", "2c", "1/3", "2/3", 0], ["O", "6k", 0.3308, 0, 0.2141]], "relaxed_in": "r²SCAN+U+rVV10 (U = 2.3 eV on Co and 1.7 eV on Mn)", "starting_structure": "a calculated one from the Alexandria database"}, "values": {"anisotropy_constant_MJ_per_m3": 0.4, "anisotropy_energy_meV_per_magnetic_atom": 0.076, "easy_axis": "c", "direction_is_clear_of_the_known_error": null, "anisotropy_field_T": 1.1, "magnetic_hardness_parameter": 0.8, "bound_on_the_energy_product_kJ_per_m3": 154, "spin_magnetisation_T": 0.88, "orbital_moments_μB": {"spins along c": {"Co": 0.016, "Mn": -0.016}, "spins along [1 −1 0]": {"Co": 0.054, "Mn": -0.014}}}, "ground_state": {"method": "r²SCAN+U+rVV10", "program": "dft", "energy_above_hull_meV_per_atom": 124, "magnetic_order": "ferromagnetic"}, "notes_on_the_results": {"notes": ["These values may be far off, even in sign, since it is an insulator whose Co has 3 of one spin's d orbitals, and 2 of the other's, over 80% full.", "Spin–orbit coupling is added to the collinear state by second variation. In r²SCAN the spin moments within atomic spheres are Co 1.00, Mn 2.56 μB. This calculation leaves out the U, so its moments and gap differ from the ground state's. The magnetic atoms are taken to be those of Co and Mn. Without spin–orbit coupling, and on a rough k-mesh, the gap is about 0.7 eV.", "The easy axis comes out as c. Spins at right angles to it, along [1 −1 0], cost 0.076 meV per magnetic atom more, so K = 0.396 MJ/m³. In our tests on insulators semilocal functionals have missed by as much as this K, so which direction is easiest is in some doubt.", "In meV per magnetic atom, the energy along [1 −1 0] less that along c is made of +0.118 from spin–orbit coupling in second variation and −0.041 from the dipolar fields of every atom's moment, an anion's too (without a sample's shape). Half the change in each element's spin–orbit energy is Co −0.022, Mn +0.128, O +0.009. That splits what two elements cause together equally between them, and would add up to the first part if second order were exact.", "The DFT code's own check of how the spins respond is poor here, so second variation may be far off a self-consistent result."]}, "run_times": {"this_property": ["r²SCAN single point with force-theorem magnetic anisotropy, 2 runs (9 atoms, spin-polarised): 38 s (5×5×5 k-mesh) and 45 s (150 k-points) on 4 vCPUs (Intel Xeon).", "r²SCAN single point with force-theorem magnetic anisotropy (9 atoms, 150 k-points, 1,200-point k-mesh for the non-self-consistent bands, spin-polarised): 29 s on 16 vCPUs (Intel Xeon).", "pymatgen, Ewald sums of magnetic dipoles: 1 s on 4 vCPUs (AMD EPYC).", "Together these used 13 vCPU-minutes."]}}